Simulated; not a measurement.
{"series": "A free film of HfO2, 6 layers of cations thick, with 4 in each, at its crystal's own lattice, with 2 × (H2O taken up) on each face of the cell, doped with 1 × (1 La for Hf and 1 interstitial H) in the cell", "what_changes": "the phase and its face", "about": "These values are gathered from the members' own records, and the series may have further members that aren't given here. A pair of members is compared in the methods that have both. The methods disagree on it if two put it in opposite orders, each by more than any stated margin, and it's otherwise too close to tell if one is within that margin. Signs are counted likewise. A percentage is null where the mean size is within the margin. Agreement between methods doesn't show that they're right.", "quantities": [{"quantity": "the segregation energy from the middle to the second layer, in eV for each atom of the first-named dopant", "methods_and_checks": ["Single points, in VASP unless another code is named, on r²SCAN+rVV10 structures that the learned potential PET-MAD searched, at 0 K with static nuclei. One-shot HSE06 is HSE06's energy and levels on r²SCAN+rVV10's orbitals, without self-consistency. Each member is in the lowest form that was found to keep its phase and its dopants' depth, and their sites in those needn't be alike. r²SCAN+rVV10's segregation energies, against 4 estimated from annealed surfaces (Y in ZrO2 and Al2O3, Ca in MgO and Mg in Al2O3): 143% off on average (our mark is 50%), and 3 are too large in size; 4 of 4 have the right sign. This missed our marks. Their trends across dopants, and the solution energies, are unchecked. A search with twice the effort, from another seed, found a lower form, by over 0.05 eV a cell, in 3 of 35 of the dopants' depths that keep their phase. The largest gain was 1.05 eV a cell, or 70% of their mean solution energy."], "members": [{"member": "monoclinic (P2₁/c), (-111)", "r²SCAN+rVV10": -0.011, "r²SCAN": -0.046, "PBEsol": -0.102, "LDA": -0.156, "one-shot HSE06": -0.113}, {"member": "tetragonal (P4₂/nmc), (101)", "note": "The film leaves its phase with the dopants in the top layer, so no value here counts from that. The undoped film may have such a lower form too, whether or not its own record has found one, so this doesn't show that the dopants cause it.", "r²SCAN+rVV10": -0.191, "r²SCAN": -0.303, "PBEsol": -0.031, "LDA": 0.333, "one-shot HSE06": -0.323}], "agreement": {"margin": 0.03, "all methods": {"on_each_member's_sign": {"agree": 0, "disagree": 1, "too_close_to_tell": 1}, "on_each_pair's_order": {"agree": 0, "disagree": 1}}, "r²SCAN against r²SCAN+rVV10": {"on_each_member's_sign": {"agree": 1, "disagree": 0, "too_close_to_tell": 1}, "on_each_pair's_order": {"agree": 1, "disagree": 0}, "mean_difference": -0.0735, "mean_absolute_difference_as_percent_of_the_mean_size": 72.8, "mean_absolute_difference_in_changes_between_members_as_percent_of_their_mean_size": 42.8}, "PBEsol against r²SCAN+rVV10": {"on_each_member's_sign": {"agree": 1, "disagree": 0, "too_close_to_tell": 1}, "on_each_pair's_order": {"agree": 0, "disagree": 1}, "mean_difference": 0.0345, "mean_absolute_difference_as_percent_of_the_mean_size": 124.3, "mean_absolute_difference_in_changes_between_members_as_percent_of_their_mean_size": 139.4}, "LDA against r²SCAN+rVV10": {"on_each_member's_sign": {"agree": 0, "disagree": 1, "too_close_to_tell": 1}, "on_each_pair's_order": {"agree": 0, "disagree": 1}, "mean_difference": 0.19, "mean_absolute_difference_as_percent_of_the_mean_size": 331.2, "mean_absolute_difference_in_changes_between_members_as_percent_of_their_mean_size": 371.7}, "one-shot HSE06 against r²SCAN+rVV10": {"on_each_member's_sign": {"agree": 1, "disagree": 0, "too_close_to_tell": 1}, "on_each_pair's_order": {"agree": 1, "disagree": 0}, "mean_difference": -0.117, "mean_absolute_difference_as_percent_of_the_mean_size": 115.8, "mean_absolute_difference_in_changes_between_members_as_percent_of_their_mean_size": 16.7}}}, {"quantity": "the solution energy in the middle, against the dopants' and the host's own compounds and free H2O at 0 K, in eV for each atom of the first-named dopant", "methods_and_checks": ["Single points, in VASP unless another code is named, on r²SCAN+rVV10 structures that the learned potential PET-MAD searched, at 0 K with static nuclei. One-shot HSE06 is HSE06's energy and levels on r²SCAN+rVV10's orbitals, without self-consistency. Each member is in the lowest form that was found to keep its phase and its dopants' depth, and their sites in those needn't be alike. r²SCAN+rVV10's segregation energies, against 4 estimated from annealed surfaces (Y in ZrO2 and Al2O3, Ca in MgO and Mg in Al2O3): 143% off on average (our mark is 50%), and 3 are too large in size; 4 of 4 have the right sign. This missed our marks. Their trends across dopants, and the solution energies, are unchecked. A search with twice the effort, from another seed, found a lower form, by over 0.05 eV a cell, in 3 of 35 of the dopants' depths that keep their phase. The largest gain was 1.05 eV a cell, or 70% of their mean solution energy."], "members": [{"member": "monoclinic (P2₁/c), (-111)", "r²SCAN+rVV10": 0.978, "r²SCAN": 1.088, "PBEsol": 0.901, "LDA": 0.654, "one-shot HSE06": 1.165}, {"member": "tetragonal (P4₂/nmc), (101)", "note": "The film leaves its phase with the dopants in the top layer, so no value here counts from that. The undoped film may have such a lower form too, whether or not its own record has found one, so this doesn't show that the dopants cause it.", "r²SCAN+rVV10": 0.001, "r²SCAN": -0.052, "PBEsol": -0.03, "LDA": -0.038, "one-shot HSE06": -0.016}], "agreement": {"margin": 0.03, "all methods": {"on_each_member's_sign": {"agree": 1, "disagree": 0, "too_close_to_tell": 1}, "on_each_pair's_order": {"agree": 1, "disagree": 0}}, "r²SCAN against r²SCAN+rVV10": {"on_each_member's_sign": {"agree": 1, "disagree": 0, "too_close_to_tell": 1}, "on_each_pair's_order": {"agree": 1, "disagree": 0}, "mean_difference": 0.0285, "mean_absolute_difference_as_percent_of_the_mean_size": 16.6, "mean_absolute_difference_in_changes_between_members_as_percent_of_their_mean_size": 16.7}, "PBEsol against r²SCAN+rVV10": {"on_each_member's_sign": {"agree": 1, "disagree": 0, "too_close_to_tell": 1}, "on_each_pair's_order": {"agree": 1, "disagree": 0}, "mean_difference": -0.054, "mean_absolute_difference_as_percent_of_the_mean_size": 11.0, "mean_absolute_difference_in_changes_between_members_as_percent_of_their_mean_size": 4.7}, "LDA against r²SCAN+rVV10": {"on_each_member's_sign": {"agree": 1, "disagree": 0, "too_close_to_tell": 1}, "on_each_pair's_order": {"agree": 1, "disagree": 0}, "mean_difference": -0.181, "mean_absolute_difference_as_percent_of_the_mean_size": 37.1, "mean_absolute_difference_in_changes_between_members_as_percent_of_their_mean_size": 29.2}, "one-shot HSE06 against r²SCAN+rVV10": {"on_each_member's_sign": {"agree": 1, "disagree": 0, "too_close_to_tell": 1}, "on_each_pair's_order": {"agree": 1, "disagree": 0}, "mean_difference": 0.085, "mean_absolute_difference_as_percent_of_the_mean_size": 20.8, "mean_absolute_difference_in_changes_between_members_as_percent_of_their_mean_size": 20.9}}}]}